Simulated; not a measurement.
{"formula": "CaMg2OsH8", "space_group": "P-3m1", "property": "relaxed structure and formation energy", "method": {"name": "r²SCAN", "program": "dft", "known_error": "On compounds other than oxides and halides in our tests, it missed measured formation enthalpies by 0.06 eV per atom and volumes by 1.6% on average. Its competing phases and elements may have used any of our builds. Put on one zero, their energies agreed within 0.13 meV per atom in nine of ten, but about one magnetic run in fifty ended in another state."}, "notes": ["A learned potential took the relaxation's first steps, and DFT finished it. No distortion of lower symmetry was looked for, except any that an order of spins or orbitals brings, so the crystal may be unstable against one.", "The values with spin–orbit coupling rest on a further run, with no atom moved. All the others leave it out.", "The hull is built from a list of measured and predicted phases of these elements, in the same method. Most of those were relaxed by a learned potential and then loosely by DFT, which in a few left the potential's cell as it was.", "In our tests the cohesive energies of 22 transition metals missed by 0.4 eV per atom on average, and a compound carries its elements' errors in proportion.", "The formation energy leaves out zero-point energy, which matters with so much hydrogen.", "A label such as H1 counts that element's sites, in the structure's order.", "The formation energy is relative to fcc Ca, hcp Mg, hcp Os and H₂ molecules.", "Our list of phases has no other structure of this formula, so none was compared.", "The gap in r²SCAN is typically 20 to 30% too narrow, by our tests."], "values": {"formation_energy_eV_per_atom": -0.468, "energy_above_hull_meV_per_atom": 14, "cohesive_energy_eV_per_atom": 3.16, "band_gap_eV": 3.42, "gap_is_direct": false, "least_direct_gap_eV": 3.87, "density_g_per_cm3": 4.12, "volume_Å3_per_atom": 9.64, "magnetic_order": "none", "formation_energy_with_spin_orbit_eV_per_atom": -0.463, "band_gap_with_spin_orbit_eV": 3.45, "least_direct_gap_with_spin_orbit_eV": 3.75, "dimensions_of_bonding": 3, "is_polar": false, "nearest_neighbours_Å": {"Os–H": 1.69, "Mg–H": 1.89, "Ca–H": 2.51}, "neighbours": {"Ca": "12 H (6 at 2.51 and 6 at 2.69 Å) [CaH₁₂ icosahedron]", "Mg": "10 H (1 at 1.89, 3 at 2.30 and 6 at 2.31 Å)", "Os": "6 H at 1.69 Å [OsH₆ octahedron, angles 87 to 93°]", "H1": "1 Mg at 1.89 Å and 3 Ca at 2.69 Å", "H2": "1 Os at 1.69 Å, 3 Mg (1 at 2.30 and 2 at 2.31 Å) and 1 Ca at 2.51 Å"}, "shortest_distances_of_other_pairs_Å": {"Mg–Os": 2.8, "Ca–Os": 3.15, "Mg–Mg": 3.17, "Ca–Mg": 3.51}, "lowest_mixture_of_other_formulas": [{"formula": "Ca2OsH6", "space_group": "Fm-3m", "share_of_atoms": 0.375, "formation_energy_eV_per_atom": -0.706, "structure_is_from": "the Materials Project"}, {"formula": "Mg2OsH6", "space_group": "Fm-3m", "share_of_atoms": 0.375, "formation_energy_eV_per_atom": -0.402, "structure_is_from": "the Materials Project"}, {"formula": "MgH2", "space_group": "P4_2/mnm", "share_of_atoms": 0.25, "formation_energy_eV_per_atom": -0.265, "structure_is_from": "the Materials Project"}], "energy_above_that_mixture_meV_per_atom": 14}, "structure": {"cell": {"a": 4.605, "c": 6.298}, "sites": [["Ca", "1a", 0, 0, 0], ["Mg", "2d", "1/3", "2/3", 0.3631], ["Os", "1b", 0, 0, 0.5], ["H", "2d", "1/3", "2/3", 0.0635], ["H", "6i", 0.1683, 0.8317, 0.6632]], "relaxed_in": "r²SCAN", "before_relaxation": {"source": "a calculated one, made by putting other elements into a structure from the Materials Project or the Crystallography Open Database and relaxing it with the learned potential PET-OMat", "space_group": "P-3m1", "cell": {"a": 4.616, "c": 6.382}, "sites": [["Ca", "1a", 0, 0, 0], ["Mg", "2d", "1/3", "2/3", 0.3624], ["Os", "1b", 0, 0, 0.5], ["H", "2d", "1/3", "2/3", 0.0638], ["H", "6i", 0.1684, 0.8316, 0.6638]]}}, "notes_on_the_results": {"notes": ["Through its 12 H, Ca shares faces with 6 Mg and 2 Os, edges with 6 Ca, and corners with 6 Mg. Through its 10 H, Mg shares faces with 3 Ca, 3 Mg and 3 Os, and corners with 3 Ca and 6 Mg. Through its 6 H, Os shares faces with 2 Ca and 6 Mg.", "No moments survive from a start with parallel spins.", "The band gap is indirect, from Γ to M. The least direct gap lies at M."]}, "run_times": {"relaxation_and_ground_state": ["r²SCAN single point, 3 runs (12 atoms): from 3 s (72 k-points) to 9 s (384 k-points) on 4 vCPUs (Intel Xeon), summing to 19 s.", "r²SCAN relaxation (12 atoms, 100 k-points, 6 steps): 9 s on 4 vCPUs (Intel Xeon).", "r²SCAN single point with band energies, 3 runs (12 atoms, 100 k-points): from 5 s (bands at 11 k-points) to 9 s (bands at 74 k-points) on 4 vCPUs (Intel Xeon), summing to 20 s.", "r²SCAN+SOC single point with band energies (12 atoms, 72 k-points, bands at 10 k-points): 6 s on 4 vCPUs (Intel Xeon).", "Together these used 3.6 vCPU-minutes."]}}